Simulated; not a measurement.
{"formula": "NaPbVO5", "space_group": "C2/c", "property": "relaxed structure and formation energy", "method": {"name": "r²SCAN", "program": "dft", "known_error": "On oxides and halides in our tests, it missed measured formation enthalpies by 0.07 eV per atom and volumes by 1% on average. Its competing phases and elements may have used any of our builds. Put on one zero, their energies agreed within 0.13 meV per atom in nine of ten, but about one magnetic run in fifty ended in another state."}, "notes": ["A learned potential took the relaxation's first steps, and DFT finished it. No distortion of lower symmetry was looked for, except any that an order of spins or orbitals brings, so the crystal may be unstable against one.", "The values with spin–orbit coupling rest on a further run, with no atom moved. All the others leave it out. In our tests on four compounds of Pb, formation energies lay 0.12 eV per atom below measured enthalpies on average without the coupling, and 0.03 below with it.", "The hull is built from a list of measured and predicted phases of these elements, in the same method. Most of those were relaxed by a learned potential and then loosely by DFT, which in a few left the potential's cell as it was.", "In our tests the cohesive energies of 22 transition metals missed by 0.4 eV per atom on average, and a compound carries its elements' errors in proportion.", "Without spin–orbit coupling, which lowers free atoms of Tl, Pb, Bi and Po, the cohesive energy is too high.", "A label such as O1 counts that element's sites, in the structure's order.", "The formation energy is relative to bcc Na, fcc Pb, bcc V and O₂ molecules.", "Our list of phases has no other structure of this formula, so none was compared.", "The gap in r²SCAN is typically 20 to 30% too narrow, by our tests."], "values": {"formation_energy_eV_per_atom": -1.907, "energy_above_hull_meV_per_atom": 18, "cohesive_energy_eV_per_atom": 4.75, "band_gap_eV": 1.86, "gap_is_direct": false, "least_direct_gap_eV": 1.91, "density_g_per_cm3": 5.35, "volume_Å3_per_atom": 14.01, "magnetic_order": "none", "formation_energy_with_spin_orbit_eV_per_atom": -1.875, "band_gap_with_spin_orbit_eV": 1.88, "least_direct_gap_with_spin_orbit_eV": 1.92, "dimensions_of_bonding": 3, "is_polar": false, "nearest_neighbours_Å": {"V–O": 1.71, "Pb–O": 2.05, "Na–O": 2.26}, "neighbours": {"Na": "7 O (1 at 2.26, 4 at 2.54 to 2.56 and 2 at 2.88 Å) [2 more O at 3.28 Å]", "Pb": "6 O (2 at 2.05, 2 at 2.22 and 2 at 2.23 Å) [PbO₆ octahedron, angles 84 to 96°]", "V": "4 O at 1.71 Å [VO₄ tetrahedron]", "O1": "2 Pb at 2.05 Å (129° apart) and 1 Na at 2.26 Å", "O2": "1 V at 1.71 Å, 1 Pb at 2.23 Å (V–O–Pb 126°) and 2 Na at 2.56 and 2.88 Å", "O3": "1 V at 1.71 Å, 1 Pb at 2.22 Å (V–O–Pb 138°) and 1 Na at 2.54 Å"}, "shortest_distances_of_other_pairs_Å": {"Na–V": 3.17, "Pb–V": 3.53, "Na–Pb": 3.62, "Pb–Pb": 3.7}, "lowest_mixture_of_other_formulas": [{"formula": "NaVO3", "space_group": "C2/c", "share_of_atoms": 0.625, "formation_energy_eV_per_atom": -2.502, "structure_is_from": "the Materials Project"}, {"formula": "PbO2", "space_group": "P4_2/mnm", "share_of_atoms": 0.375, "formation_energy_eV_per_atom": -0.964, "structure_is_from": "the Materials Project"}], "energy_above_that_mixture_meV_per_atom": 18}, "structure": {"cell": {"a": 7.06, "b": 9.318, "c": 7.397, "beta": 112.87}, "sites": [["Na", "4e", 0, 0.3375, 0.25], ["Pb", "4a", 0, 0, 0], ["V", "4e", 0, 0.6779, 0.25], ["O", "4e", 0, 0.0945, 0.25], ["O", "8f", 0.1146, 0.2135, 0.635], ["O", "8f", 0.1748, 0.4329, 0.9173]], "relaxed_in": "r²SCAN", "before_relaxation": {"source": "a calculated one from the Alexandria database", "space_group": "C2/c", "cell": {"a": 7.233, "b": 9.457, "c": 7.552, "beta": 113.22}, "sites": [["Na", "4e", 0, 0.3364, 0.25], ["Pb", "4a", 0, 0, 0], ["V", "4e", 0, 0.6768, 0.25], ["O", "4e", 0, 0.0943, 0.25], ["O", "8f", 0.11, 0.2143, 0.6314], ["O", "8f", 0.1768, 0.4352, 0.9145]]}}, "notes_on_the_results": {"notes": ["Through its 7 O, Na shares edges with 2 Na, 4 Pb and 1 V, and corners with 4 V. Through its 6 O, Pb shares edges with 4 Na, and corners with 2 Pb (Pb–O–Pb 129°) and 4 V. Through its 4 O, V shares an edge with 1 Na, and corners with 4 Na and 4 Pb.", "No moments survive from a start with parallel spins.", "The band gap is indirect, from Γ to the zone-boundary point k = (0, 1, 0). The least direct gap lies at the zone-boundary point k = (0, 1, 0). Here k is in the reciprocal axes of the conventional cell."]}, "run_times": {"relaxation_and_ground_state": ["The learned potential PET-OMat, first guess at the structure, which DFT may not use (16 atoms): 6 s on 4 vCPUs (AMD EPYC).", "r²SCAN single point, 2 runs (16 atoms): 5 s (30 k-points) and 18 s (45 k-points, spin-polarised) on 4 vCPUs (Intel Xeon).", "r²SCAN single point (16 atoms, 175 k-points): 12 s on 16 vCPUs (Intel Xeon).", "r²SCAN relaxation (16 atoms, 45 k-points, 8 steps): 8 s on 16 vCPUs (Intel Xeon).", "r²SCAN single point with band energies (16 atoms, 45 k-points, bands at 119 k-points): 11 s on 16 vCPUs (Intel Xeon).", "r²SCAN single point with band energies, 2 runs (16 atoms, 45 k-points): 12 s (bands at 21 k-points) and 12 s (bands at 33 k-points) on 4 vCPUs (Intel Xeon).", "r²SCAN+SOC single point with band energies (16 atoms, 30 k-points, bands at 10 k-points): 10 s on 16 vCPUs (Intel Xeon).", "Together these used 14 vCPU-minutes."]}}